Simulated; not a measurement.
{"formula": "Bi2Te2Se", "space_group": "R-3m", "property": "surface energy and band edges", "of": {"face": "(0 0 0 1)", "termination": "Te, with Bi at 1.76 Å beneath it as cut"}, "method": {"name": "r²SCAN+rVV10 on a slab, with HSE06 for the band edges that are marked so", "program": "dft", "known_error": "In our tests on ten faces, ionisation energies were on average 0.4 eV off in HSE06 and 0.8 in r²SCAN, and up to 1.1 and 1.7 too low (MgO), and seven faces' affinities 0.3 and 0.4 eV off on average, and up to 0.9 and 1.2; the surface energy is untested."}, "notes": ["Layers, chains or molecules can stay where the learned potential left them, with forces under the limit, so the outer atoms' moves are unsure.", "The cut breaks no bond between nearest neighbours.", "The slab is bare and stoichiometric. A learned potential (PET-OMat) chose its cut and starting positions, from which r²SCAN+rVV10 relaxed it, with its middle held. A reconstruction may have been missed.", "The remaining notes are on the crystal's structure and ground state.", "The ground state's two gaps alone don't show whether spin–orbit coupling has inverted the bands.", "Without spin–orbit coupling, the gap in r²SCAN+rVV10 of a compound of Pb, Bi or Po can be far wider than the real one, as it is in PbTe and Bi₂Te₃.", "With spin–orbit coupling a gap in r²SCAN+rVV10 is usually too narrow, unless the bands are inverted, so it needn't be nearer the real one than the gap without."], "caution": "Some of these results are doubtful; see the notes after them.", "values": {"surface_energy_J_per_m2": 0.15, "cleavage_energy_meV_per_A2": 18.7, "ionisation_energy_eV": 5.19, "electron_affinity_eV": 4.65, "ionisation_energy_hse06_eV": 5.31, "electron_affinity_hse06_eV": 4.6, "gap_at_face_eV": 0.54, "tensile_surface_stress_averaged_over_directions_N_per_m": 0.1, "outer_atoms_move_out_from_slab_middle_A": {"Te": -0.02}}, "structure": {"cell": {"a": 4.302, "c": 30.935}, "sites": [["Bi", "6c", 0, 0, 0.3931], ["Te", "6c", 0, 0, 0.2168], ["Se", "3a", 0, 0, 0]], "relaxed_in": "r²SCAN+rVV10", "starting_structure": "a calculated one from the Materials Project", "slab": {"atoms": 15, "thickness_A": 30.9, "surface_cell": {"a": 4.3, "b": 4.3, "gamma": 120.0}}}, "ground_state": {"method": "r²SCAN+rVV10", "program": "dft", "energy_above_hull_meV_per_atom": 0, "magnetic_order": "none"}, "notes_on_the_results": {"notes": ["The values leave out spin–orbit coupling, which takes the crystal's gap from 0.54 to 0.23 eV, and can move both band edges. If it inverts the bands, the real face may have states that cross the gap."]}, "run_times": {"this_property": ["The learned potential PET-OMat, first guess at the structure, which DFT may not use (5 atoms): 7 s on 4 vCPUs (Intel Xeon).", "The learned potential PET-OMat, screening and relaxations of candidate slabs (at most 128 atoms, 14 faces): 2.1 min on 16 vCPUs (AMD EPYC).", "r²SCAN+rVV10 relaxation in a fixed cell, 2 runs (36 k-points, cell with vacuum): 17 s (15 atoms, 2 steps) and 56 s (10 atoms, 5 steps) on 16 vCPUs (AMD EPYC).", "r²SCAN+rVV10 single point, 4 runs: from 7 s (5 atoms, 196 k-points) to 18 s (15 atoms, 49 k-points, cell with vacuum) on 4 vCPUs (AMD EPYC), summing to 44 s.", "r²SCAN+rVV10 single point with band energies (15 atoms, 49 k-points, bands at 16 k-points, cell with vacuum): 11 s on 16 vCPUs (AMD EPYC).", "r²SCAN+rVV10 single point with band energies, 2 runs (5 atoms, bands at 1 k-point): 5 s (100 k-points) and 5 s (121 k-points) on 4 vCPUs (AMD EPYC).", "HSE06 single point with band energies (5 atoms, 100 k-points, bands at 3 k-points): 54 s on 16 vCPUs (Intel Xeon).", "HSE06 single point (10 atoms, 16 k-points, cell with vacuum): 42 s on 16 vCPUs (AMD EPYC).", "Together these used 86 vCPU-minutes."]}}